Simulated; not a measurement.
{"property": "binding of a point defect to a dislocation", "host": "SiC", "host_structure": "4H", "dislocation": "basal 90° Shockley partial", "burgers_vector": "1/3⟨1-100⟩, 1.78 Å long", "line": "⟨11-20⟩", "glide_plane": "(0001)", "core": "C core", "form": "glide set, with the single-period reconstruction, which in r²SCAN lies 0.08 eV/Å above the lowest form found", "defect": "As in place of Si", "series": ["Substitutes for Si, and its vacancy, at the basal 90° Shockley partial (C core; single period) in 4H-SiC, by defect", "As in place of Si at the dislocations of 4H-SiC, by dislocation"], "definition": "The defect's energy in the perfect crystal less that at its best place found at the core, each over the same cell without it, so that a positive value means attraction. The defect is defined by the atoms added and removed, and may take any shape. The main value has the Fermi level at the middle of each method's own gap, and on each side the charge that HSE06 makes stable there, among those found. The cores' own bands keep their filling.", "cell": "A periodic cell of 896 atoms, 12.3 Å long along the line, has two straight dislocations of opposite sign, joined by a ribbon of single Shockley stacking fault. Each lies 19 Å from the nearest other, and the cell was strained to cancel its mean stress, except along the line. The two cores are chemically unlike. One dislocation takes the defect.", "method": "Plane-wave PAW DFT in our DFT code, at 0 K, with no vibrations or spin–orbit coupling. Every run has a cutoff of 330 eV (the middle of its fade, and below the program's default for many elements) and Gaussian smearing of 0.01 eV. r²SCAN relaxed the structures, at its own lattice. The values in HSE06 and a dielectric-dependent r²SCAN hybrid (15.1% exact exchange, which is 1/ε∞ in r²SCAN) are single points on those. Each supercell's energy follows our DFT code's search for lower electronic states, magnetic ones included. The reference is a perfect supercell of 896 atoms with the same length along the line. Forces are under 0.02 eV/Å, at the k-point (¼, ¼, ¼). Charged cells have Kumagai and Oba's correction, with r²SCAN's static permittivity (a mean of 10.0), and the two cells are aligned by the potential at the atoms farthest from the cores. A charge counts only where our own test finds its carriers bound to the defect, and not spread through the cell or along a core. A carrier that only a hybrid's own relaxation would trap is missed.", "search": "At the core the learned potential PET-MAD made 56 relaxations, from unlike sites and from random leaps. At each charge of the main search another learned potential relaxed 34 starts. DFT relaxed 26 structures: the lowest of those and some sites picked for their strain or bonding, and at other charges its own lowest and some with a bond opened. The perfect crystal was searched likewise, with 6 in DFT.", "known_errors": "This kind of calculation missed its small check against measurements. In Si, r²SCAN binds neutral O 44% and neutral B 90% more strongly than measured, and neutral Au 53% more weakly, though measurements average over sites. A weaker check of sites, mostly against images of nitride alloys, passed with 9 of 10: in eight cases in GaN, AlN and diamond (four from one experiment) r²SCAN puts the solute on the observed side of the core, as its size alone would, and in GaN it picks the dislocation that gathers more Al, but not the one that gathers more Mg. Binding energies in other hosts, and the charge levels, are unchecked. In 15 repeats, a cell with 1.8 times the atoms changed r²SCAN's binding by 0.025 eV (3%) on average, and by up to 0.08 eV (20%) for a charged dopant in GaAs. In 5, a longer line changed it by 0.016 eV (1%) on average. In 29 random cases, two searches from different seeds, one twice as wide and neither with exchanges of atoms, gave main values within 0.05 eV in 25. For a vacancy and an interstitial in SiC they differed by 0.6 and 0.7 eV (19 and 66%). In 6 cases the energy at some charge differed by over 0.1 eV, so the other charges and the levels are less sure. On 67 bindings in 14 semiconductors, r²SCAN in VASP differed by 0.024 eV (2%) on average, and at most by 0.18 eV (43%), for Cu in InP. That leaves out five in which VASP ended in another spin state, and those in which it gave no value. In 58 tests of r²SCAN, PBEsol and RPBE on small cells, these settings gave forces within 0.5% of those at 600 eV with the default cores.", "doubts": ["Some of these results are doubtful; see the notes after them."], "charge": {"at_the_core": 1, "in_the_perfect_crystal": 1}, "binding_energy_eV": {"r²SCAN": 0.26, "HSE06": 0.25, "dielectric-dependent r²SCAN hybrid": 0.25}, "agreement": "All find attraction. They span 0.01 eV, or 4% of their mean size.", "by_charge": {"+1": {"r²SCAN at the core": "4 C at 1.87–1.98 Å, 0.0 μB", "r²SCAN in the perfect crystal": "4 C at 1.92 Å, 0.0 μB", "binding_eV": {"r²SCAN": 0.26, "HSE06": 0.25}}, "0": {"r²SCAN at the core": "3 C at 1.91–2.01 Å, 1.0 μB", "r²SCAN in the perfect crystal": "leaves electrons in a band"}, "−1": {"r²SCAN at the core": "4 C at 1.82–2.13 Å, 0.0 μB, but not stable while the clean core is neutral, so the core itself may hold these carriers", "r²SCAN in the perfect crystal": "leaves electrons in a band"}, "−3": {"r²SCAN at the core": "changes the other dislocation's bonds, probably by passing carriers to it", "r²SCAN in the perfect crystal": "not calculated"}}, "charge_levels": {"about": "Transitions between the charges that count, in eV above the perfect crystal's valence edge, so with no shallow, hydrogen-like ones. HSE06 has only the charges that r²SCAN makes stable, or nearly so, in or near its gap, at the core or in the crystal. The core's are given only within the window in which the clean core stays neutral, as judged by the clean array's bands and by opening a bond to trap two carriers.", "r²SCAN": {"crystal's_gap": 2.61, "in_the_perfect_crystal": "none found", "window": [0.51, 2.07], "at_the_core": {"+1/0": 1.91}, "binding_eV_with_the_Fermi_level_at_the_window's_ends": [0.26, 0.42]}, "HSE06": {"crystal's_gap": 3.14, "in_the_perfect_crystal": "none found", "window": [0.51, 2.61], "at_the_core": {"+1/0": 2.44}, "binding_eV_with_the_Fermi_level_at_the_window's_ends": [0.25, 0.43]}}, "by_place": {"about": "r²SCAN's binding at each unlike place that it relaxed, with the charge +1 there and in the perfect crystal. The crystal has hexagonal and cubic sites, and the reference is the lower, so a place of the other sort includes their difference.", "columns": ["x from the core's middle (Å)", "y", "the clean site's volume (% over the crystal's)", "nearest atoms", "binding (eV)"], "rows": [[0.7, 0.7, 2.7, "4 C at 1.87–1.98 Å", 0.26], [-1.7, 0.6, 2.1, "4 C at 1.87–2.09 Å", 0.23], [1.6, 0.6, 2.7, "4 C at 1.87–2.06 Å", 0.15], [0.4, 3.1, 6.3, "4 C at 1.92–2.00 Å", 0.09], [-2.4, 3.2, 3.5, "4 C at 1.94–1.97 Å", 0.06], [1.2, -2.0, -5.9, "4 C at 1.86–1.95 Å", 0.03], [-5.8, -9.4, 0.3, "4 C at 1.92–1.93 Å", -0.02, "between the dislocations"]]}, "structures_in_r²SCAN": {"about": "Of the main states. Atoms are given in Å from the guest, with z along the line, and at the core y normal to (0001). The crystal's nearest neighbours are 1.89 Å apart. A Löwdin charge depends on its basis, and suits only a comparison of the two places.", "clean_core": {"period_ang": 3.08, "in_6.16_ang_of_line": {"rings_of_3_4_5_or_7_atoms": {"5": 2, "7": 6}, "atoms_without_their_four_usual_neighbours": {"C bonded to 1 C and 3 Si": 4}}, "shortest_and_longest_bonds_ang": {"Si–C": [1.82, 1.99], "C–C": [1.72, 1.72]}, "least_and_greatest_bond_angle_deg": [96, 134]}, "at_the_core": {"ang_from_the_core's_middle": 1.0, "side": "away from the extra half-plane (stretched)", "clean_site's_Voronoi_volume_percent_over_the_crystal's": 2.7, "clean_site's_neighbours": {"C": 4}, "electron's_potential_energy_at_the_clean_site_over_the_far_atoms'_eV": -0.18, "nearest_atoms": "4 C at 1.87–1.98 Å", "ang_off_its_site": 0.86, "host_atoms_that_moved_over_0.3_bonds": 1, "Lowdin_charge_e": 1.13, "moment_added_to_the_cell_muB": 0.0, "charge_correction_eV": 0.07, "atoms": ["As 0.00 0.00 0.00", "C 1.21 -0.80 -1.18", "C -1.77 -0.64 -0.45", "C 0.48 1.91 -0.18", "C -0.13 -0.81 1.81", "Si -2.61 0.02 1.10", "C 2.70 -0.76 -0.42", "Si -0.40 2.53 1.36", "Si 0.47 -2.63 1.42", "C -1.64 -0.78 2.44", "Si -0.36 2.52 -1.81", "Si -2.37 0.03 -2.07", "C -2.25 1.90 1.21", "Si 0.67 -2.65 -1.64", "Si -1.95 -2.56 -0.33", "Si 1.17 -0.02 -3.02", "C -0.26 -3.24 -0.18", "Si 0.82 -0.01 3.15"]}, "in_the_perfect_crystal": {"nearest_atoms": "4 C at 1.92 Å", "ang_off_its_site": 0.01, "host_atoms_that_moved_over_0.3_bonds": 0, "Lowdin_charge_e": 1.2, "moment_added_to_the_cell_muB": 0.0, "charge_correction_eV": 0.07, "atoms": ["As 0.00 0.00 0.00", "C -1.81 -0.64 0.00", "C 0.91 -0.64 1.57", "C 0.91 -0.64 -1.57", "C 0.00 1.92 0.00", "Si -0.01 0.00 3.11", "Si -0.01 0.00 -3.11", "Si -2.69 0.00 1.56", "Si 2.70 0.00 1.54", "Si -2.69 0.00 -1.56", "Si 2.70 0.00 -1.54", "Si -0.90 2.53 1.56", "Si -0.90 2.53 -1.56", "Si 1.81 2.53 0.00", "Si 0.89 -2.56 1.55", "Si 0.89 -2.56 -1.55", "Si -1.79 -2.56 0.00", "C 0.00 -3.15 0.00"]}}, "notes_on_the_results": {"doubts": ["With the guest replaced by Si again, the dislocation relaxed up to 0.37 eV below the clean cell in r²SCAN. In every method such a fall is taken off the binding of each state whose core has changed in that way, which for the main one is 0.37 eV in r²SCAN, 0.39 eV in HSE06 and 0.39 eV in the dielectric-dependent r²SCAN hybrid. A state that is only about halfway there is unsure by the whole fall, and a level includes any difference between its two charges' falls."]}, "run_times": ["r²SCAN relaxation of the host alone in the dipole's cell, with a search for lower electronic states, in our DFT code (896 atoms): 529 s on 32 vCPUs (AMD EPYC).", "a search of a defect's sites and shapes, with the learned potential PET-MAD, 2 runs (896 atoms): 202 to 286 s each on 16 vCPUs (AMD EPYC, Intel Xeon).", "r²SCAN relaxation of the defect in the dipole's cell, with a search for lower electronic states, in our DFT code, 26 runs (896 atoms): 34 to 210 s each on one H100.", "relaxations with a learned potential, and not DFT, 7 runs (896 atoms): 6 to 11 s each on one shared H100.", "r²SCAN relaxation of the host after the guest has left, in the dipole's cell, with a search for lower electronic states, in our DFT code, 3 runs (896 atoms): 33 to 40 s each on one H100.", "HSE06 single point of the defect in the dipole's cell, with a search for lower electronic states, in our DFT code, 5 runs (896 atoms): 72 to 101 s each on one H100.", "HSE06 single point of the host alone in the dipole's cell, with a search for lower electronic states, in our DFT code (896 atoms): 61 s on one H200.", "HSE06 single point of the host after the guest has left, in the dipole's cell, with a search for lower electronic states, in our DFT code (896 atoms): 61 s on one H100.", "r²SCAN relaxation of carriers that the clean core traps, in the dipole's cell, with a search for lower electronic states, in our DFT code, 2 runs (896 atoms): 3,020 to 3,118 s each on 32 vCPUs (AMD EPYC).", "dielectric-dependent r²SCAN hybrid single point of the defect in the dipole's cell, with a search for lower electronic states, in our DFT code (896 atoms): 90 s on one H100.", "dielectric-dependent r²SCAN hybrid single point of the host alone in the dipole's cell, with a search for lower electronic states, in our DFT code (896 atoms): 83 s on one H100.", "dielectric-dependent r²SCAN hybrid single point of the host after the guest has left, in the dipole's cell, with a search for lower electronic states, in our DFT code (896 atoms): 85 s on one H100.", "r²SCAN relaxation of the host alone in the perfect supercell, with a search for lower electronic states, in our DFT code (896 atoms): 455 s on 32 vCPUs (AMD EPYC).", "r²SCAN relaxation of the defect in the perfect supercell, with a search for lower electronic states, in our DFT code, 6 runs (896 atoms): 33 to 72 s each on one H100.", "HSE06 single point of the defect in the perfect supercell, with a search for lower electronic states, in our DFT code (896 atoms): 75 s on one H100.", "HSE06 single point of the host alone in the perfect supercell, with a search for lower electronic states, in our DFT code (896 atoms): 61 s on one H200.", "dielectric-dependent r²SCAN hybrid single point of the defect in the perfect supercell, with a search for lower electronic states, in our DFT code (896 atoms): 92 s on one H100.", "dielectric-dependent r²SCAN hybrid single point of the host alone in the perfect supercell, with a search for lower electronic states, in our DFT code (896 atoms): 88 s on one H100."]}